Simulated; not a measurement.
{"property": "adsorption energy", "adsorbate": "Ti(NMe2)4", "adsorbate_name": "tetrakis(dimethylamido)titanium", "adsorbate_formula": "C8H24N4Ti", "surface": "a free monolayer of WS₂", "series": ["Adsorption of compounds of Ti on a free monolayer of WS₂, changing the ligands", "Adsorption of the compounds M(NMe2)4 on a free monolayer of WS₂, changing the central atom M", "Adsorption of Ti(NMe2)4 on layered materials, changing the material"], "definition": "The energy of the slab with one adsorbate, less those of the relaxed clean slab and the free adsorbate, so that a negative one means binding. It has no zero-point, thermal or spin–orbit term.", "method": "Plane-wave PAW DFT, with a dipole correction and Gaussian smearing of 0.01 eV, extrapolated to none. r²SCAN+rVV10 relaxed the slabs at a cutoff of 570 eV with a shifted 2×2 mesh. rev-vdW-DF2, RPBE-D3, HSE06-D3 and ωB97M-V are self-consistent single points on those structures, at 510 eV (570 for ωB97M-V). D3 is the dftd3 library's, with zero damping for RPBE and Becke–Johnson damping for HSE06. The free adsorbate is in a box, at Γ, relaxed from a conformer that the learned potential OrbMol chose. The DFT code's cutoffs are the middle of a smooth edge, and its single points have its search for lower electronic states. The slab's runs have no spin, and that with the adsorbate was tested for a magnetic state.", "slab": "The sheet has the bulk crystal's lattice, and one atom is held so that it can't drift. Its cell has 32 S and 16 W, and one adsorbate on one side, which is 0.72 per nm².", "search": "The learned potential PET-MAD with D3 and another learned potential proposed poses from 240 starts and 48 further moves. DFT took a few steps in 10 trials, and went on to relax 4. The search was for the whole molecule, and didn't look for its reactions, whose products may lie much lower. Starts were put in contact, so a barrier may lie between the gas and a structure here.", "known_errors": "Against 9 measured energies of hydrocarbons, N₂ and CO on graphite or graphene, r²SCAN+rVV10 passed our check. It missed them by 0.01 eV on average (3% of their mean), and changes between like cases by 0.02 eV (7%). The other methods' errors in the energies were 6% in rev-vdW-DF2 and 6% in RPBE-D3. None of those adsorbates had Ti, so this case counts as unchecked. In 76 adsorptions of molecules on silicon and, less often, its oxide and nitride, mostly weak ones, the mean differences from our values corrected to CCSD(T) were 8% (0.05 eV) for r²SCAN+rVV10, 10% for rev-vdW-DF2, 12% for ωB97M-V, 15% for RPBE-D3 and 17% for HSE06-D3. In 70 random cases, two searches that were at least as thorough as this one differed by over 0.05 eV in five (by up to 1.2 eV, or about 50%), and in a sixth only one of them found a minimum with the molecule whole. So a lower structure is missed in a few per cent or more. In 25 cases, 1.3 to 2 times the area moved the energy by 0.02 eV on average (1%), and 0.19 at most. In 27 cases on nine crystalline faces, a slab half as thick again moved it by 0.01 eV on average (1%) and 0.08 at most, but on rutile TiO₂(110) the thickness moved it by up to 0.3 eV (12%).", "adsorption_energy_eV": {"r²SCAN+rVV10": -0.68, "rev-vdW-DF2": -0.65, "RPBE-D3": -0.8, "HSE06-D3": -1.03, "ωB97M-V": -0.81}, "agreement": "The 5 functionals agree on the sign. They span 0.38 eV, or 56% of r²SCAN+rVV10's value.", "log10_of_the_desorption_rate_per_s": {"about": "Only an estimate, which takes the binding energy for the barrier. Its prefactor of 1e16 per second is assumed, and could be off by two or three powers of ten. Each 0.1 eV of error in the energy is about another, and r²SCAN+rVV10 mostly binds too strongly, so the true rate is probably higher, and may lie outside the range. A reaction may come first.", "150 °C": {"r²SCAN+rVV10": 8, "range_over_the_functionals": [4, 8]}, "300 °C": {"r²SCAN+rVV10": 10, "range_over_the_functionals": [7, 10]}}, "in_r²SCAN+rVV10": {"geometry": {"about": "A bond here is a distance within 0.4 Å of the sum of two covalent radii, or 0.3 Å with H.", "binding": "No atom of it is within bonding distance of the surface, and it has no ordinary hydrogen bond.", "pair_that_comes_nearest_to_a_bond_ang": {"adsorbate H to surface S": 2.78}, "height_of_its_lowest_C_over_the_outermost_S_ang": 3.17, "its_most_changed_bonds_free_and_adsorbed_ang": {"Ti–N": [[1.913, 1.898], [1.913, 1.926], [1.913, 1.925], [1.913, 1.91]]}, "largest_move_in_the_slab_but_for_H_ang": {"S": 0.01}, "shortest_distance_to_its_periodic_images_ang": 5.45}, "parts_of_the_energy_eV": {"straining_the_slab": 0.0, "straining_the_adsorbate": 0.04, "between_its_periodic_images_without_the_slab": -0.01, "joining_the_two_in_those_shapes": -0.71}, "rVV10's_term_within_the_whole_eV": -0.57, "bader_charges_e": {"net_on_the_adsorbate's_atoms": 0.02}, "dipole_of_the_free_adsorbate_debye": 0.01, "shift_of_the_vacuum_level_on_adsorption_eV": -0.16, "structure": {"about": "In Å, from the slab's nearest atom, with z along the outward normal.", "cell_ang": [[12.682, 0.0, 0.0], [-6.341, 10.983, 0.0], [0.0, 0.0, 27.0]], "adsorbate": ["Ti -0.26 3.74 4.47", "C -1.40 4.40 7.10", "N -0.75 3.40 6.28", "C -0.55 2.17 7.01", "H -2.38 4.05 7.47", "H -0.80 4.65 7.99", "H -1.56 5.32 6.53", "H 0.09 2.32 7.89", "H -0.07 1.42 6.36", "H -1.50 1.75 7.37", "C -1.42 6.29 3.31", "N -1.60 4.93 3.76", "C -2.99 4.56 3.83", "H -1.90 7.01 3.99", "H -0.36 6.55 3.24", "H -1.86 6.45 2.31", "H -3.11 3.59 4.31", "H -3.45 4.50 2.83", "H -3.57 5.29 4.41", "C 2.35 4.99 5.55", "N 1.44 4.58 4.52", "C 1.93 4.83 3.18", "H 1.93 4.77 6.53", "H 2.57 6.06 5.50", "H 3.32 4.46 5.47", "H 1.21 4.48 2.43", "H 2.11 5.90 2.99", "H 2.88 4.30 2.98", "C -1.28 1.19 3.37", "N -0.11 2.00 3.66", "C 1.12 1.27 3.46", "H -2.20 1.76 3.50", "H -1.27 0.83 2.33", "H -1.32 0.31 4.02", "H 1.98 1.90 3.68", "H 1.17 0.38 4.12", "H 1.21 0.90 2.43"], "nearest_atoms_of_the_slab": ["S 0.00 0.00 0.00", "S -3.17 5.50 0.00", "S -0.01 5.50 0.01", "S -1.59 8.25 0.01", "S 1.58 2.75 0.01", "S -1.59 2.75 0.02", "S -3.17 0.00 0.01", "S 3.17 5.50 0.01", "S 3.17 0.00 0.01", "S -4.75 2.75 0.01", "S 1.58 8.24 0.01", "S 4.75 2.75 0.01", "W -1.59 6.41 -1.56", "W -1.59 0.92 -1.55"]}}, "orbital_levels_from_the_vacuum_eV": {"about": "A thin slab's edges differ from a thick crystal's, and may be those of either face. An empty level within 1.2 eV of the vacuum is left out.", "r²SCAN+rVV10": {"clean_slab_over_the_whole_zone": {"highest_filled": -5.95, "lowest_empty": -3.98}, "free_adsorbate": {"highest_filled": -4.76, "lowest_empty": -1.29}, "clean_slab_on_the_mesh": {"highest_filled": -6.01, "lowest_empty": -3.9}, "with_the_adsorbate_on_the_mesh": {"highest_filled": -4.78, "lowest_empty": -3.74, "shares_of_those_on_the_adsorbate": [0.98, 0.0]}}, "HSE06": {"clean_slab_over_the_whole_zone": {"highest_filled": -6.12, "lowest_empty": -3.79}, "free_adsorbate": {"highest_filled": -5.4}, "clean_slab_on_the_mesh": {"highest_filled": -6.19, "lowest_empty": -3.69}, "with_the_adsorbate_on_the_mesh": {"highest_filled": -5.39, "lowest_empty": -3.61, "shares_of_those_on_the_adsorbate": [0.98, 0.0]}}}, "runs_below": "They are those on the slab with its adsorbate, and any that ran out of memory. The references' had like inputs, and are left out with their warnings. The first steps were stopped after six on purpose, which the DFT code can call a failure.", "run_times": ["run in the DFT code that needed more memory, 5 runs: 79 to 1,546 s each on 8 vCPUs (AMD EPYC, Intel Xeon).", "relaxations with a learned potential, and not DFT (85 atoms): 56 s on one shared H100.", "search for poses with the learned potential PET-MAD-S 1.6.0 and D3 (85 atoms): 1,943 s on 16 vCPUs (Intel Xeon).", "r²SCAN+rVV10 first steps from several poses in the DFT code, 3 runs (85 atoms): 637 to 856 s each on 8 vCPUs (AMD EPYC, Intel Xeon).", "r²SCAN+rVV10 relaxation, 4 runs (85 atoms): 75 to 257 s each on 8 vCPUs (AMD EPYC, Intel Xeon).", "r²SCAN+rVV10 single point, 2 runs (85 atoms): 264 to 279 s each on 16 vCPUs (Intel Xeon).", "rev-vdW-DF2 and RPBE single points (85 atoms): 130 s on 8 vCPUs (Intel Xeon).", "HSE06 single point (85 atoms): 784 s on 16 vCPUs (Intel Xeon).", "ωB97M-V single point (85 atoms): 3,324 s on 16 vCPUs (Intel Xeon)."]}